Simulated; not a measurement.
{"formula": "Tm2Cu2In", "space_group": "P4/mbm", "property": "surface energy and work function", "of": {"face": "(1 1 0)", "termination": "half a plane of In, with Tm at 0.83 Å beneath it as cut"}, "method": {"name": "r²SCAN on a slab", "program": "our DFT code", "known_error": "In our r²SCAN tests, work functions were 0.2 eV too low on average and up to 0.7 (37 faces of 16 crystals), and five elements' mean surface energies within 21% of measurement; compounds' are untested."}, "notes": ["The surface stress is rough: in our test on one face of a metal, it went from 0.8 to 1.9 N/m with the mesh and the thickness.", "The cut leaves half of one plane on each side, and a face that ends in a whole plane can have very different values.", "The cut breaks 20.9 Tm–In (3.30 Å), 10.5 Cu–In (2.94 Å) and 10.5 Tm–Cu (2.84 Å) bonds per nm², for the two new faces together.", "The slab is bare and stoichiometric. A learned potential (PET-OMat) chose its cut and starting positions, from which r²SCAN relaxed it. A reconstruction may have been missed, and no other thickness was tried.", "The remaining notes are on the crystal's structure and ground state.", "Tm is calculated as trivalent, with its 4f electrons held in the core, so their moment and levels are left out. Its PAW file is pslibrary's, regenerated with an added f projector that was set by agreement with VASP."], "structure": {"cell": {"a": 7.397, "c": 3.656}, "sites": [["Tm", "4g", 0.1709, 0.6709, 0], ["Cu", "4h", 0.3791, 0.8791, 0.5], ["In", "2b", 0, 0, 0.5]], "relaxed_in": "r²SCAN", "starting_structure": "a calculated one from the Materials Project", "slab": {"atoms": 30, "thickness_A": 15.7, "surface_cell": {"a": 3.66, "b": 10.46, "gamma": 90.0}}}, "values": {"surface_energy_J_per_m2": 1.44, "work_function_eV": 3.94, "tensile_surface_stress_averaged_over_directions_N_per_m": 0.7, "outer_atoms_move_out_from_slab_middle_A": {"In": -0.17}}, "ground_state": {"method": "r²SCAN", "program": "our DFT code", "energy_above_hull_meV_per_atom": 0, "magnetic_order_without_4f_moments": "none"}, "notes_on_the_results": {"notes": ["Another cut of this face gives 1.43 J/m², as the mean of its two sides.", "Another cut of this face gives 1.45 J/m², as the mean of its two sides."]}, "run_times": {"this_property": ["The learned potential PET-OMat, first guess at the structure, which DFT may not use (10 atoms): 8 s on 4 vCPUs (Intel Xeon).", "The learned potential PET-OMat, screening and relaxations of candidate slabs, 3 runs (at most 112 atoms): from 38 s (1 face) to 3.9 min (10 faces) on 16 vCPUs (Intel Xeon), summing to 5.4 min.", "Our DFT code, r²SCAN relaxation in a fixed cell, 5 runs (cell with vacuum): from 31 s (20 atoms, 50 k-points, 4 steps) to 4.2 min (60 atoms, 20 k-points, 6 steps) on 16 vCPUs (AMD EPYC), summing to 8.2 min.", "Our DFT code, r²SCAN single point, 9 runs: from 17 s (10 atoms, 1,080 k-points) to 3.8 min (60 atoms, 45 k-points, cell with vacuum) on 16 vCPUs (AMD EPYC), summing to 10 min.", "Together these used 6.3 vCPU-hours.", "These runs were for 5 cuts of its faces together."]}}